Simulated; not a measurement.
{"formula": "Ca2Pd6BSb", "space_group": "R-3m", "property": "relaxed structure and formation energy", "method": {"name": "r²SCAN", "program": "dft", "known_error": "On alloys and other crystals with few anions or none in our tests, it missed measured formation enthalpies by 0.05 eV per atom and volumes by 1.5% on average. Its competing phases and elements may have used any of our builds. Put on one zero, their energies agreed within 0.13 meV per atom in nine of ten, but about one magnetic run in fifty ended in another state."}, "notes": ["A learned potential took the relaxation's first steps, and DFT finished it. No distortion of lower symmetry was looked for, except any that an order of spins or orbitals brings, so the crystal may be unstable against one.", "The values with spin–orbit coupling rest on a further run, with no atom moved. All the others leave it out.", "The hull is built from a list of measured and predicted phases of these elements, in the same method. Most of those were relaxed by a learned potential and then loosely by DFT, which in a few left the potential's cell as it was.", "In our tests the cohesive energies of 22 transition metals missed by 0.4 eV per atom on average, and a compound carries its elements' errors in proportion.", "The states at the Fermi level are averaged over about 0.1 eV.", "Our list of phases has no other structure of this formula, so none was compared."], "structure": {"cell": {"a": 5.78, "c": 19.402}, "sites": [["Ca", "6c", 0, 0, 0.226], ["Pd", "18h", 0.1616, 0.8384, 0.6078], ["B", "3a", 0, 0, 0], ["Sb", "3b", 0, 0, 0.5]], "relaxed_in": "r²SCAN", "before_relaxation": {"source": "a calculated one from the Alexandria database", "space_group": "C2/m", "cell": {"a": 10.112, "b": 5.857, "c": 7.278, "beta": 117.02}, "sites": [["Ca", "4i", 0.2304, 0, 0.6804], ["Pd", "4i", 0.2286, 0, 0.1864], ["Pd", "8j", 0.0327, 0.2572, 0.8266], ["B", "2a", 0, 0, 0], ["Sb", "2d", 0, 0.5, 0.5]]}}, "values": {"formation_energy_eV_per_atom": -0.643, "energy_above_hull_meV_per_atom": 59, "cohesive_energy_eV_per_atom": 4.39, "band_gap_eV": 0.0, "states_at_fermi_level_per_eV_per_atom": 0.43, "unenhanced_sommerfeld_coefficient_mJ_per_K2_per_mol_of_atoms": 1.02, "density_g_per_cm3": 7.56, "volume_Å3_per_atom": 18.71, "magnetic_order": "none", "formation_energy_with_spin_orbit_eV_per_atom": -0.638, "band_gap_with_spin_orbit_eV": 0.0, "states_at_fermi_level_with_spin_orbit_per_eV_per_atom": 0.43, "dimensions_of_bonding": 3, "is_polar": false, "nearest_neighbours_Å": {"Pd–B": 2.06, "Pd–Sb": 2.64, "Ca–Pd": 3.04}, "neighbours": {"Ca": "12 Pd (6 at 3.04, 3 at 3.61 and 3 at 3.67 Å) and 3 Sb at 3.53 Å", "Pd": "1 B at 2.06 Å, 1 Sb at 2.64 Å, 6 Pd (2 at 2.80, 2 at 2.86 and 2 at 2.98 Å) and 4 Ca (2 at 3.04, 1 at 3.61 and 1 at 3.67 Å)", "B": "6 Pd at 2.06 Å [BPd₆ octahedron]", "Sb": "6 Pd at 2.64 Å and 6 Ca at 3.53 Å [distorted icosahedron]"}, "lowest_mixture_of_other_formulas": [{"formula": "Ca2Pd6B", "space_group": "Fm-3m", "share_of_atoms": 0.529, "formation_energy_eV_per_atom": -0.699, "structure_is_from": "Alexandria"}, {"formula": "Ca2Pd9Sb3", "space_group": "Cmcm", "share_of_atoms": 0.343, "formation_energy_eV_per_atom": -0.666, "structure_is_by_analogy": true}, {"formula": "CaPdSb", "space_group": "Pnma", "share_of_atoms": 0.079, "formation_energy_eV_per_atom": -1.014, "structure_is_from": "the Materials Project"}, {"formula": "CaB6", "space_group": "Pm-3m", "share_of_atoms": 0.048, "formation_energy_eV_per_atom": -0.477, "structure_is_from": "the Materials Project"}], "energy_above_that_mixture_meV_per_atom": 59}, "notes_on_the_results": {"notes": ["The crystal's relaxation began in space group C2/m with 10 atoms in the primitive cell, and ended within 0.03 Å of the higher symmetry of space group R-3m.", "The formation energy is relative to fcc Ca, fcc Pd (ferromagnetic in r²SCAN, unlike the real metal; the moments lower that metal by about 10 meV per Pd atom), α-rhombohedral B and rhombohedral Sb.", "No lower state came from starting with parallel spins."]}, "run_times": {"relaxation_and_ground_state": ["The learned potential PET-MAD, first guess at the structure, which DFT may not use (10 atoms): 10 s on 4 vCPUs (AMD EPYC).", "r²SCAN single point, 2 runs (10 atoms): 17 s (180 k-points, light settings) and 24 s (48 k-points, spin-polarised) on 4 vCPUs (Intel Xeon).", "r²SCAN single point, 2 runs (10 atoms, 180 k-points, spin-polarised, light settings): 9 to 17 s each on 16 vCPUs (Intel Xeon).", "r²SCAN relaxation, 2 runs (10 atoms): 25 s (192 k-points, 7 steps) and 43 s (480 k-points, 5 steps) on 16 vCPUs (Intel Xeon).", "r²SCAN single point with band energies (10 atoms, 245 k-points, bands at 320 k-points): 26 s on 16 vCPUs (Intel Xeon).", "r²SCAN single point with density of states (10 atoms, 100 k-points, 800-point k-mesh for the density of states): 13 s on 16 vCPUs (Intel Xeon).", "r²SCAN+SOC single point with density of states (10 atoms, 100 k-points, 800-point k-mesh for the density of states): 85 s on 16 vCPUs (Intel Xeon).", "Together these used 62 vCPU-minutes."]}}